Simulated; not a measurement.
{"formula": "SrRh", "space_group": "Cmcm", "property": "optical response and colour of a metal", "method": {"name": "r²SCAN", "program": "dft", "known_error": "In our tests on 21 metals, its reflectance near 633 nm missed the measured one by 4 percentage points in the median, but by 19 to 28 in copper, TiN and AuAl₂, and in an earlier test by 38 in VN."}, "notes": ["The spectrum is that of independent particles, without local fields or spin–orbit coupling. The free electrons' damping isn't calculated, but taken as 0.1 eV. The transitions between bands are smeared by 0.1 eV, and their lifetimes, which would smooth peaks and dips, are left out.", "A reflectance is a flat surface's at normal incidence, and the colour is that of its mirror reflection in daylight. They and ε are means over polarisations. The film is free-standing and has that mean ε, and the sunlight is AM1.5G. The sphere is far smaller than the wavelength, and a value for a range is a mean over photon energy.", "The lowest plasmon is taken as the first energy at which ε₁ rises through zero with an ε₂ under 2, or under 5 if that zero is sharp. The strongest peak of energy loss can lie far higher."], "values": {"unscreened_plasma_energy_of_free_electrons_eV": 3.25, "least_unscreened_plasma_energy_over_polarisations_eV": 2.49, "polarisation_of_plasmon_and_onset": "along c", "lowest_plasmon_eV": 6.76, "interband_onset_eV": null, "reflectance_percent": {"450 nm": 47, "550 nm": 46, "633 nm": 46, "650 nm": 46}, "permittivity_at_633_nm": {"ε1": 3.9, "ε2": 21}, "interband_ε2": {"0.5 eV": 14, "0.75 eV": 11, "1 eV": 13, "1.25 eV": 13, "1.5 eV": 13, "2 eV": 20, "3 eV": 9.6, "5 eV": 4.7}, "colour_CIELAB": {"L*": 74, "a*": 1, "b*": -1, "C*": 2}, "sunlight_absorbed_by_an_opaque_piece_percent": 54, "daylight_through_a_10_nm_film_percent": 27, "width_of_hyperbolic_range_eV": 0.0, "absorption_of_a_small_sphere_in_water_um2_per_um3": {"400 to 700 nm": 14, "700 to 1350 nm": 6.4}, "mean_interband_ε2_from_800_to_2500_nm": 12}, "structure": {"cell": {"a": 4.724, "b": 10.334, "c": 4.522}, "sites": [["Sr", "4c", 0, 0.1454, 0.25], ["Rh", "4c", 0, 0.4604, 0.25]], "relaxed_in": "r²SCAN", "starting_structure": "a calculated one from the Alexandria database"}, "ground_state": {"method": "r²SCAN", "program": "dft", "energy_above_hull_meV_per_atom": 3, "magnetic_order": "none"}, "notes_on_the_results": {"notes": ["The free electrons' plasma energy is 3.25 eV (2.5 along a, 2.9 along b and 4.1 along c). The plasmon is given for light polarised along c, where the crystal conducts best. That polarisation's ε₁ first rises through zero at 0.86 eV, but with an ε₂ of 22 that is too damped to count as a plasmon. The lowest zero that is sharp, or has little loss, is the plasmon at 6.76 eV. By axis, the lowest plasmons are: none under 8 eV (a zero at 0.67 eV is too damped) along a, none under 8 eV (a zero at 0.79 eV is too damped) along b and 6.76 eV (a zero at 0.86 eV is too damped) along c.", "Up to 8 eV, the mean ε₂ of the transitions between bands has a local peak of 21 at 1.9 eV. For light polarised along c, the ε₂ of the transitions between bands is already over 1 at 0.3 eV, the lowest energy that is looked at, so no onset is given. A clear window, in which it stays under 1 just above the plasmon, is looked for only where the plasmon lies under 5 eV.", "At 633 nm, by axis, ε is 7.1 + 13i along a, 5.5 + 8.7i along b and −1.0 + 41i along c. Depending on the polarisation, it reflects 41% along a, 33% along b and 65% along c, a contrast of 31 points by the unrounded values.", "The absorption of a small sphere of it in water has no strong, clear peak between 0.5 and 5 eV, but rises to 132 μm² per μm³ by 5 eV. The sphere's plasmon needs ε₁ near −3.5 and a small ε₂.", "From 1.95 eV to 4.48 eV, ε₁ is negative for one polarisation and positive for another, and that is the widest of several such stretches. But to count as hyperbolic it has to be larger in size than ε₂ in both, and no such range is 0.05 eV wide. Within that stretch it comes nearest at 2.96 eV, where ε is 4.3 + 11i along a, 6.0 + 8.2i along b and −12 + 10i along c."]}, "run_times": {"this_property": ["r²SCAN single point with independent-particle optics (4 atoms, 504 k-points, 252-point k-mesh for the optics, 79 bands, k·p interpolation between the k-points): 64 s on 4 vCPUs (Intel Xeon)."]}}